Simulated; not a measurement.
{"material": "amorphous SiO₂/largely crystalline HfO₂ with an oxide layer of 50% Mo and 50% Pr", "family": "dipole layers between amorphous silica and largely crystalline hafnia", "design": {"dopant": "Pr", "codopant": "Mo", "share": 50}, "added_cations_1e14_per_cm2": {"Mo": 3.63, "Pr": 3.63}, "method": "Learned potentials made this structure. NEP89 quenched the two films, and PET-MAD relaxed them, and then, with every mass set to 25 u, melted the middle of the stack at 5000 K, held it at 3200 K for 4.5 ps, cooled it to 1400 K in 9 ps and then to 100 K, and relaxed it. r²SCAN in our DFT code at 500 eV (PAW, Γ point, dipole correction) then relaxed it for up to 12 steps, towards 0.12 eV/Å. Atoms tagged 0 stayed where the potentials put them, and those tagged 2 moved as one body. The undoped stacks' and crystalline oxides' values were calculated beforehand in our DFT code, with the same PAW files. A threshold shift is the vacuum step of a blank, which is the same stack with a layer of HfO₂, less this stack's. The learned potential is poor for open 4f shells, so it melted La in place of Pr, and only the DFT relaxation tells the two apart. There Pr is trivalent, with its 4f electrons held in the core, so their levels are left out of the gap.", "check_against_measurements": "This method missed its check: for six elements, differences between mean shifts were 0.32 V off, where 0.25 was allowed and predicting no change gives 0.44. That supports a large change's direction, and not its size. The other quantities are unchecked. No measured shift was compared for Mo. No measured shift was compared for Pr.", "limits": "There is no silicon channel, gate metal or fixed charge, and the layer was put at the interface by hand. The potentials have no explicit long-range electrostatics. PET-MAD's energies favour large dipoles more than r²SCAN's do, so it probably exaggerates differences between layers. The slab's free faces can set its gap. The melt's height is fixed by an assumed volume for each oxide, which the added thickness mostly repeats.", "note": "This is one small glass. Its step scatters from glass to glass by 0.6 to 1.2 V, depending on the layer, so only the mean of many is a prediction. A state's shares are as our DFT code divides it among the atoms, and another division would give other shares.", "caution": "Some of these results are doubtful; see the notes after them.", "zero_of_the_shifts": "The blank only adds HfO₂ to HfO₂, which should shift nothing, yet its vacuum step lies 0.26 ± 0.05 V from that of the stack with no layer, for an unknown cause. So the zero of these shifts is unsure by about that much, and those from the blank were mostly more negative than the measured ones.", "threshold_shift_of_all_cells_V": {"mean": -0.447, "standard_error": 0.077, "cells": 127, "mean_from_the_stack_with_no_layer": -0.185}, "r2SCAN": {"vacuum_step_hafnia_less_silica_eV": -1.508, "slab_gap_eV": 3.148, "highest_filled_state_shares": {"O": 0.94, "Si": 0.02, "Hf": 0.01, "Pr": 0.02, "Mo": 0.01}, "lowest_empty_state_shares": {"O": 0.38, "Si": 0.0, "Hf": 0.03, "Pr": 0.05, "Mo": 0.55}, "threshold_shift_V": 0.406, "largest_force_left_eV_per_angstrom": 1.666, "dopants": {"Mo": {"effective_coordination_number": 4.11, "oxygen_bond_angstrom": 1.8, "share_of_its_oxygens_on_Si": 0.06, "share_of_its_oxygens_on_Hf": 0.44}, "Pr": {"effective_coordination_number": 5.59, "oxygen_bond_angstrom": 2.416, "share_of_its_oxygens_on_Si": 0.26, "share_of_its_oxygens_on_Hf": 0.35}}, "Si_O_Si_bridges": 45, "oxygens_on_one_Si": 6, "O_O_bonds": 0}, "structure_from_the_learned_potentials": {"cell_angstrom": [10.5, 10.5, 30.0], "elements": "O Si O Si O O Si Si O Si O Si O O O O Si O O O O Si Si O O O Si O O O O O Si O O O O Si O O O O Si O O Si Si Si O O O Si O O Si O O O O O O Si Si O O O O O Si Si Si Si O O O O O Hf O Hf O Hf O O O O Hf O O O Hf O O O Hf Hf O O O O O Hf O O O Hf O O O O O Hf Hf Hf Hf Hf Hf O O Hf O O O O Hf Hf O Hf O O Hf O Hf O O O O Hf Hf Hf O O O O Pr O Pr O O O O O Pr Mo O Mo O Pr O O O O O O Mo Mo O O O O", "tags": "11000111100000111010100001100110101010001001010000001100100111111111110012121112111122121221121111122122122212211212212221221212222211112212121111111111111111111111111111", "positions_angstrom": [[2.057, 2.316, 16.908], [7.314, 0.728, 12.775], [5.775, 4.204, 5.493], [0.482, 7.724, 6.136], [7.397, 4.171, 7.502], [2.909, 3.58, 9.853], [5.385, 0.142, 10.452], [4.088, 6.834, 11.712], [4.712, 1.562, 10.061], [7.151, 4.893, 6.056], [1.87, 5.605, 8.371], [2.647, 4.184, 8.382], [4.549, 8.046, 6.394], [10.038, 4.964, 7.367], [7.216, 2.739, 9.625], [6.49, 5.127, 10.062], [6.306, 6.663, 9.795], [0.224, 9.252, 5.592], [7.601, 7.666, 9.667], [6.677, 8.81, 7.507], [5.914, 0.21, 12.02], [1.114, 0.074, 6.044], [10.056, 5.0, 5.736], [2.691, 8.866, 8.297], [0.391, 0.531, 7.412], [0.322, 5.541, 12.429], [3.381, 2.29, 10.694], [0.072, 7.45, 7.711], [1.223, 1.496, 5.263], [10.25, 5.626, 9.873], [0.164, 0.604, 12.125], [8.544, 4.627, 5.232], [2.878, 8.691, 9.906], [0.797, 4.043, 5.256], [2.237, 1.184, 10.752], [3.434, 2.932, 5.547], [6.72, 10.243, 9.64], [5.918, 7.465, 7.025], [4.088, 4.281, 7.646], [10.306, 6.548, 5.254], [0.38, 5.099, 15.377], [8.363, 1.619, 7.597], [0.286, 5.98, 8.392], [0.024, 3.151, 11.204], [2.669, 10.062, 6.097], [7.146, 3.882, 10.795], [9.507, 0.617, 8.22], [7.537, 9.067, 8.852], [5.611, 6.534, 8.317], [2.092, 7.518, 6.084], [8.942, 9.605, 8.324], [4.738, 3.371, 6.45], [8.319, 1.674, 11.916], [9.785, 1.144, 9.718], [7.131, 2.637, 7.987], [1.788, 3.089, 7.509], [5.516, 7.934, 20.942], [5.706, 2.26, 7.22], [6.842, 6.506, 6.088], [6.15, 3.444, 11.988], [4.222, 9.532, 10.336], [9.831, 1.679, 11.23], [4.735, 3.873, 12.684], [4.146, 5.269, 12.098], [3.68, 2.731, 12.216], [3.099, 7.163, 10.435], [5.545, 7.264, 11.105], [1.628, 9.239, 10.798], [1.657, 0.065, 11.775], [10.073, 4.745, 11.26], [1.808, 2.898, 5.872], [3.081, 8.616, 6.732], [0.09, 8.335, 18.866], [1.99, 8.988, 24.764], [8.995, 5.413, 21.107], [5.49, 8.986, 24.76], [4.047, 8.107, 18.836], [0.214, 6.885, 20.59], [6.577, 8.36, 14.724], [3.741, 2.588, 24.326], [0.456, 3.137, 19.732], [3.789, 1.393, 20.662], [7.216, 0.143, 19.115], [4.408, 0.47, 18.944], [3.743, 4.058, 22.936], [7.242, 4.056, 22.944], [5.667, 4.202, 19.243], [1.999, 6.545, 24.709], [7.243, 8.156, 19.036], [0.24, 4.061, 22.948], [7.239, 2.584, 24.331], [9.558, 3.605, 17.472], [5.498, 0.116, 21.123], [8.989, 6.544, 24.716], [3.832, 6.789, 20.59], [0.126, 1.366, 20.569], [10.114, 0.502, 18.788], [4.79, 2.818, 17.702], [1.952, 5.317, 21.063], [1.994, 3.736, 24.756], [7.244, 1.331, 22.745], [5.598, 9.313, 19.463], [3.748, 6.586, 22.75], [0.232, 1.335, 22.75], [8.888, 2.608, 20.895], [5.493, 5.175, 23.232], [0.238, 9.306, 22.951], [7.243, 6.584, 22.754], [8.227, 9.85, 12.989], [3.738, 9.306, 22.944], [8.988, 3.735, 24.764], [9.032, 4.084, 19.487], [1.907, 4.47, 19.255], [3.741, 7.837, 24.337], [1.999, 8.38, 18.116], [0.24, 7.839, 24.344], [8.99, 5.176, 23.24], [1.953, 0.485, 21.057], [5.491, 1.292, 24.696], [7.24, 7.836, 24.34], [3.739, 1.331, 22.745], [8.99, 0.085, 21.086], [7.242, 9.303, 22.946], [5.491, 6.542, 24.71], [8.895, 9.396, 19.408], [0.238, 2.588, 24.334], [5.418, 2.708, 20.65], [5.491, 10.42, 23.227], [0.242, 6.587, 22.759], [8.988, 8.987, 24.768], [1.988, 10.423, 23.233], [5.487, 3.734, 24.757], [7.28, 6.758, 20.631], [0.136, 5.552, 19.094], [7.314, 2.93, 18.955], [4.183, 7.942, 16.058], [1.988, 1.296, 24.701], [8.988, 10.424, 23.234], [7.175, 1.574, 20.542], [1.993, 5.177, 23.234], [2.354, 6.269, 17.614], [8.986, 1.293, 24.707], [9.004, 7.954, 20.873], [5.614, 5.402, 21.053], [1.215, 6.831, 14.008], [3.606, 7.672, 13.005], [6.19, 2.847, 15.71], [2.904, 2.628, 19.399], [7.34, 5.399, 19.124], [6.771, 1.135, 14.218], [9.339, 7.552, 14.306], [5.243, 5.31, 16.995], [0.416, 0.347, 16.509], [3.834, 6.272, 16.491], [2.315, 10.421, 17.852], [8.229, 8.865, 14.545], [3.121, 5.626, 15.055], [4.382, 9.6, 14.114], [4.941, 3.813, 14.256], [2.471, 10.303, 13.136], [8.475, 4.512, 11.459], [3.849, 5.2, 19.31], [10.209, 2.232, 15.09], [8.772, 9.777, 15.955], [3.494, 1.477, 17.495], [9.735, 3.81, 15.718], [1.319, 8.629, 16.229], [2.045, 7.748, 20.317], [4.276, 0.837, 16.016], [8.115, 4.172, 15.139]]}, "structure_after_r2SCAN": {"cell_angstrom": [10.5, 10.5, 30.0], "elements": "O Si O Si O O Si Si O Si O Si O O O O Si O O O O Si Si O O O Si O O O O O Si O O O O Si O O O O Si O O Si Si Si O O O Si O O Si O O O O O O Si Si O O O O O Si Si Si Si O O O O O Hf O Hf O Hf O O O O Hf O O O Hf O O O Hf Hf O O O O O Hf O O O Hf O O O O O Hf Hf Hf Hf Hf Hf O O Hf O O O O Hf Hf O Hf O O Hf O Hf O O O O Hf Hf Hf O O O O Pr O Pr O O O O O Pr Mo O Mo O Pr O O O O O O Mo Mo O O O O", "tags": "11000111100000111010100001100110101010001001010000001100100111111111110012121112111122121221121111122122122212211212212221221212222211112212121111111111111111111111111111", "positions_angstrom": [[1.898, 2.57, 16.101], [7.38, 0.739, 12.777], [5.775, 4.204, 5.493], [0.482, 7.724, 6.136], [7.397, 4.171, 7.502], [2.914, 3.571, 9.843], [5.387, 0.128, 10.478], [4.032, 6.741, 11.622], [4.699, 1.523, 10.055], [7.151, 4.893, 6.056], [1.87, 5.605, 8.371], [2.647, 4.184, 8.382], [4.549, 8.046, 6.394], [10.038, 4.964, 7.367], [7.192, 2.712, 9.609], [6.45, 5.101, 10.036], [6.31, 6.647, 9.793], [0.224, 9.252, 5.592], [7.592, 7.667, 9.673], [6.677, 8.81, 7.507], [5.957, 0.203, 12.05], [1.114, 0.074, 6.044], [10.056, 5.0, 5.736], [2.691, 8.866, 8.297], [0.391, 0.531, 7.412], [0.218, 5.503, 12.494], [3.354, 2.258, 10.658], [0.072, 7.45, 7.711], [1.223, 1.496, 5.263], [10.268, 5.64, 9.882], [0.129, 0.575, 12.068], [8.544, 4.627, 5.232], [2.881, 8.67, 9.894], [0.797, 4.043, 5.256], [2.192, 1.166, 10.66], [3.434, 2.932, 5.547], [6.706, 10.225, 9.649], [5.918, 7.465, 7.025], [4.088, 4.281, 7.646], [10.306, 6.548, 5.254], [0.448, 5.25, 15.366], [8.363, 1.619, 7.597], [0.286, 5.98, 8.392], [0.032, 3.162, 11.192], [2.669, 10.062, 6.097], [7.122, 3.863, 10.765], [9.507, 0.617, 8.22], [7.537, 9.067, 8.852], [5.611, 6.534, 8.317], [2.092, 7.518, 6.084], [8.942, 9.605, 8.324], [4.738, 3.371, 6.45], [8.311, 1.658, 11.83], [9.814, 1.164, 9.691], [7.131, 2.637, 7.987], [1.788, 3.089, 7.509], [5.294, 8.106, 20.125], [5.706, 2.26, 7.22], [6.842, 6.506, 6.088], [6.12, 3.381, 11.926], [4.21, 9.511, 10.427], [9.834, 1.7, 11.197], [4.712, 3.815, 12.641], [4.108, 5.186, 11.997], [3.652, 2.662, 12.187], [3.094, 7.117, 10.326], [5.507, 7.222, 11.093], [1.597, 9.204, 10.74], [1.615, 0.048, 11.684], [10.051, 4.748, 11.258], [1.808, 2.898, 5.872], [3.081, 8.616, 6.732], [-0.109, 8.455, 18.083], [1.773, 9.154, 23.904], [8.81, 5.585, 20.284], [5.273, 9.152, 23.9], [3.8, 8.284, 18.087], [-0.037, 7.061, 19.725], [6.5, 8.289, 14.605], [3.524, 2.754, 23.467], [0.24, 3.274, 18.762], [3.579, 1.598, 19.814], [6.979, 0.324, 18.232], [4.206, 0.662, 18.131], [3.526, 4.224, 22.076], [7.025, 4.223, 22.085], [5.441, 4.383, 18.484], [1.782, 6.711, 23.849], [6.978, 8.31, 18.174], [0.023, 4.227, 22.088], [7.022, 2.75, 23.471], [9.049, 3.469, 16.571], [5.307, 0.281, 20.284], [8.772, 6.71, 23.856], [3.566, 6.995, 19.763], [-0.088, 1.532, 19.698], [9.957, 0.668, 17.929], [4.602, 3.018, 16.951], [1.807, 5.488, 20.125], [1.777, 3.903, 23.896], [7.027, 1.498, 21.885], [5.386, 9.493, 18.648], [3.531, 6.752, 21.89], [0.015, 1.501, 21.89], [8.675, 2.78, 20.022], [5.276, 5.341, 22.373], [0.021, 9.472, 22.091], [7.026, 6.75, 21.894], [8.277, 9.846, 13.026], [3.522, 9.472, 22.084], [8.771, 3.901, 23.904], [8.816, 4.234, 18.643], [1.641, 4.673, 18.307], [3.524, 8.003, 23.477], [1.762, 8.616, 17.36], [0.023, 8.006, 23.484], [8.773, 5.342, 22.38], [1.742, 0.687, 20.194], [5.274, 1.458, 23.836], [7.023, 8.002, 23.481], [3.522, 1.497, 21.885], [8.771, 0.249, 20.18], [7.025, 9.47, 22.086], [5.274, 6.708, 23.85], [8.677, 9.565, 18.415], [0.022, 2.754, 23.474], [5.248, 2.864, 19.876], [5.274, 10.586, 22.367], [0.025, 6.753, 21.899], [8.771, 9.154, 23.908], [1.772, 10.59, 22.373], [5.27, 3.9, 23.897], [7.067, 6.964, 19.792], [-0.175, 5.682, 18.234], [7.041, 3.08, 18.072], [3.93, 8.031, 15.555], [1.771, 1.462, 23.841], [8.771, 10.59, 22.374], [6.97, 1.712, 19.696], [1.776, 5.343, 22.374], [1.984, 6.594, 16.977], [8.769, 1.459, 23.848], [8.755, 8.138, 19.964], [5.272, 5.579, 20.2], [1.269, 6.94, 13.992], [3.458, 7.577, 12.871], [6.563, 3.108, 15.512], [2.751, 2.943, 18.662], [7.151, 5.528, 18.398], [6.975, 1.225, 14.228], [9.264, 7.505, 14.245], [5.414, 5.529, 16.508], [0.282, 0.625, 15.682], [3.848, 6.381, 16.274], [2.113, 10.684, 17.046], [8.156, 8.787, 14.533], [3.156, 5.508, 14.959], [4.392, 9.552, 13.771], [4.955, 3.792, 14.19], [2.39, 10.306, 13.056], [8.454, 4.489, 11.395], [3.66, 5.513, 18.195], [10.287, 2.509, 14.224], [8.674, 9.699, 15.99], [3.337, 1.701, 16.652], [9.705, 4.011, 14.957], [1.048, 8.862, 15.498], [1.806, 7.991, 19.63], [4.124, 0.923, 15.298], [8.2, 4.484, 14.176]]}, "notes_on_the_results": {"known_limit": "Where our DFT code holds a lanthanide's 4f shell in the core, it uses pslibrary's PAW files with an added f projector. That projector was set by agreement with VASP, so a repeat in VASP isn't wholly independent. "}, "run_times": ["melt and quench of 2 cells with the learned potential PET-MAD, 64 runs (170 atoms): 4,188 to 8,327 s each on 4 vCPUs (AMD EPYC).", "r²SCAN relaxation in our DFT code, 128 runs (170 atoms): 178 to 1,289 s each on 16 vCPUs (AMD EPYC, Intel Xeon).", "HSE06 single point in our DFT code, 4 runs (170 atoms): 519 to 1,327 s each on 16 vCPUs (AMD EPYC, Intel Xeon)."]}